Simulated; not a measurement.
{"formula": "Ti2FeAl3", "space_group": "P6_3/mmc", "property": "plasma frequency and Fermi velocity", "method": {"name": "r²SCAN", "program": "The DFT code and BoltzTraP2 26.3.1", "known_error": "In our tests on 28 metals, its plasma frequencies missed the measured ones by 13% in the median and were mostly too high, most of all in the magnets Fe and FeSn, at 1.7 and 2.6 times the measured."}, "notes": ["BoltzTraP2 interpolated the bands from 1768 irreducible k-points. The sums over the Fermi surface are at 300 K, without spin–orbit coupling, averaged over magnetic domains. The plasma frequency is Drude's, unscreened. All electrons are taken to have one mean free path λ, which isn't calculated. Correlations that make electrons heavier are left out.", "These are the figures of the magnetic order that is given, and can change much with that order.", "The remaining notes are on the crystal's structure and ground state.", "r²SCAN puts the magnetic metals Cr, Fe and Co too low in energy beside many of their compounds, so one that has been made can seem unstable, most of all where that element is among its competing phases.", "A non-collinear magnetic order, of which none was calculated, may be lower.", "r²SCAN can give a metal moments that are too large, or that the real one lacks, and can choose the wrong order."], "caution": "The crystal's structure or ground state is in some doubt; see the notes after the results.", "values": {"plasma_frequency_eV": 2.32, "rms_fermi_velocity_1e5_m_per_s": 2.09, "resistivity_times_mean_free_path_1e-16_ohm_m2": 20.5, "lowest_plasma_frequency_eV": 1.75, "highest_plasma_frequency_eV": 3.16, "resistivity_times_mean_free_path_along_best_axis_1e-16_ohm_m2": 11.3, "resistivity_times_mean_free_path_along_worst_axis_1e-16_ohm_m2": 34.7}, "structure": {"cell": {"a": 5.073, "c": 8.097}, "sites": [["Ti", "4f", "1/3", "2/3", 0.0587], ["Fe", "2a", 0, 0, 0], ["Al", "6h", 0.8324, 0.6648, 0.25]], "relaxed_in": "r²SCAN", "starting_structure": "a calculated one from the Alexandria database"}, "ground_state": {"method": "r²SCAN", "program": "dft", "energy_above_hull_meV_per_atom": 45, "magnetic_order": "antiferromagnetic"}, "notes_on_the_results": {"notes": ["The plasma frequency is 1.75 eV in the ab plane and 3.16 along c, with a root mean square of 2.32. On their own k-mesh, these sums have 0.71 states per eV and atom at the Fermi level.", "The resistivity times λ is 34.7 × 10⁻¹⁶ Ω m² in the ab plane and 11.3 along c, with a harmonic mean of 20.5.", "The remaining notes are on the crystal's structure and ground state.", "In its magnetic order, a distortion strains the crystal by up to 0.3% and shifts atoms by up to 0.02 Å, which is averaged out in the structure that is given."]}, "run_times": {"this_property": ["r²SCAN single point with band energies, 13 runs (24 atoms, 240 k-points, spin-polarised): from 17 s (bands at 52 k-points) to 1.9 min (bands at 442 k-points) on 16 vCPUs (AMD EPYC), summing to 13 min.", "BoltzTraP2, band interpolation and Boltzmann transport, 5 runs (24 atoms, 24 bands): from 4 s (52 irreducible k-points) to 28 s (1,768 irreducible k-points) on 4 vCPUs (AMD EPYC), summing to 51 s.", "Together these used 3.5 vCPU-hours."]}}